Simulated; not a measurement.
{"series": "The ions of TiCp₃₋ₙMeₙ, in the gas", "what_changes": "the number of Cp ligands that Me replaces, n", "about": "These values are gathered from the members' own records, and the series may have further members that aren't given here. A pair of members is compared in the methods that have both. The methods disagree on it if two put it in opposite orders, each by more than any stated margin, and it's otherwise too close to tell if one is within that margin. Signs are counted likewise. A percentage is null where the mean size is within the margin. Agreement between methods doesn't show that they're right.", "quantities": [{"quantity": "the vertical ionisation energy, in eV", "methods_and_checks": ["Single points in PySCF, in a triple-zeta basis with diffuse functions (quadruple zeta for CCSD(T)), on ωB97X-D3(BJ) structures, with a shared spin–orbit shift and, unless the value is vertical, zero-point energy. A member may never have been made. The check that follows covers only the members that are marked as within it. On 24 measured vertical ionisation energies of transition metals' compounds (d⁰ and d¹⁰ halides and oxides, metallocenes and two carbonyls), ωB97M-V is off by a mean of 0.22 eV (2.3%), which passes the limit of 5% that was set beforehand, as do its trends."], "members": [{"member": "TiCp2Me", "ωB97M-V": 6.41, "PBE0-D3(BJ)": 6.29, "r²SCAN-D4": 6.18, "B2GP-PLYP-D3(BJ)": 5.99}, {"member": "TiCpMe2", "ωB97M-V": 7.0, "PBE0-D3(BJ)": 6.86, "r²SCAN-D4": 6.69, "B2GP-PLYP-D3(BJ)": 6.75, "CCSD(T)": 6.88}, {"member": "TiMe3", "ωB97M-V": 7.43, "PBE0-D3(BJ)": 7.31, "r²SCAN-D4": 7.14, "B2GP-PLYP-D3(BJ)": 7.29, "CCSD(T)": 7.36}], "agreement": {"margin": 0.05, "all methods": {"on_each_member's_sign": {"agree": 3, "disagree": 0}, "on_each_pair's_order": {"agree": 3, "disagree": 0}}, "PBE0-D3(BJ) against ωB97M-V": {"on_each_member's_sign": {"agree": 3, "disagree": 0}, "on_each_pair's_order": {"agree": 3, "disagree": 0}, "mean_difference": -0.127, "mean_absolute_difference_as_percent_of_the_mean_size": 1.8, "mean_absolute_difference_in_changes_between_members_as_percent_of_their_mean_size": 2.0}, "r²SCAN-D4 against ωB97M-V": {"on_each_member's_sign": {"agree": 3, "disagree": 0}, "on_each_pair's_order": {"agree": 3, "disagree": 0}, "mean_difference": -0.277, "mean_absolute_difference_as_percent_of_the_mean_size": 4.0, "mean_absolute_difference_in_changes_between_members_as_percent_of_their_mean_size": 7.8}, "B2GP-PLYP-D3(BJ) against ωB97M-V": {"on_each_member's_sign": {"agree": 3, "disagree": 0}, "on_each_pair's_order": {"agree": 3, "disagree": 0}, "mean_difference": -0.27, "mean_absolute_difference_as_percent_of_the_mean_size": 3.9, "mean_absolute_difference_in_changes_between_members_as_percent_of_their_mean_size": 27.5}, "CCSD(T) against ωB97M-V": {"on_each_member's_sign": {"agree": 2, "disagree": 0}, "on_each_pair's_order": {"agree": 1, "disagree": 0}, "mean_difference": -0.095, "mean_absolute_difference_as_percent_of_the_mean_size": 1.3, "mean_absolute_difference_in_changes_between_members_as_percent_of_their_mean_size": 11.6}}}, {"quantity": "the adiabatic ionisation energy, in eV", "methods_and_checks": ["Single points in PySCF, in a triple-zeta basis with diffuse functions (quadruple zeta for CCSD(T)), on ωB97X-D3(BJ) structures, with a shared spin–orbit shift and, unless the value is vertical, zero-point energy. A member may never have been made. Each ion has the lowest form that any start reached. Other isomers weren't searched for, and may lie lower. The check that follows covers only the members that are marked as within it. On 23 measured adiabatic ionisation energies of transition metals' compounds (small oxides, carbonyls, Cp compounds and three monofluorides), ωB97M-V is off by a mean of 0.22 eV (2.9%), which passes the limit of 5% that was set beforehand, as do its trends."], "members": [{"member": "TiCp2Me", "ωB97M-V": 6.38, "PBE0-D3(BJ)": 6.26, "r²SCAN-D4": 6.17, "B2GP-PLYP-D3(BJ)": 5.96}, {"member": "TiCpMe2", "ωB97M-V": 6.77, "PBE0-D3(BJ)": 6.62, "r²SCAN-D4": 6.45, "B2GP-PLYP-D3(BJ)": 6.5, "CCSD(T)": 6.59}, {"member": "TiMe3", "ωB97M-V": 6.99, "PBE0-D3(BJ)": 6.91, "r²SCAN-D4": 6.77, "B2GP-PLYP-D3(BJ)": 6.86, "CCSD(T)": 6.91}], "agreement": {"margin": 0.05, "all methods": {"on_each_member's_sign": {"agree": 3, "disagree": 0}, "on_each_pair's_order": {"agree": 3, "disagree": 0}}, "PBE0-D3(BJ) against ωB97M-V": {"on_each_member's_sign": {"agree": 3, "disagree": 0}, "on_each_pair's_order": {"agree": 3, "disagree": 0}, "mean_difference": -0.117, "mean_absolute_difference_as_percent_of_the_mean_size": 1.7, "mean_absolute_difference_in_changes_between_members_as_percent_of_their_mean_size": 11.5}, "r²SCAN-D4 against ωB97M-V": {"on_each_member's_sign": {"agree": 3, "disagree": 0}, "on_each_pair's_order": {"agree": 3, "disagree": 0}, "mean_difference": -0.25, "mean_absolute_difference_as_percent_of_the_mean_size": 3.7, "mean_absolute_difference_in_changes_between_members_as_percent_of_their_mean_size": 18.0}, "B2GP-PLYP-D3(BJ) against ωB97M-V": {"on_each_member's_sign": {"agree": 3, "disagree": 0}, "on_each_pair's_order": {"agree": 3, "disagree": 0}, "mean_difference": -0.273, "mean_absolute_difference_as_percent_of_the_mean_size": 4.1, "mean_absolute_difference_in_changes_between_members_as_percent_of_their_mean_size": 47.5}, "CCSD(T) against ωB97M-V": {"on_each_member's_sign": {"agree": 2, "disagree": 0}, "on_each_pair's_order": {"agree": 1, "disagree": 0}, "mean_difference": -0.13, "mean_absolute_difference_as_percent_of_the_mean_size": 1.9, "mean_absolute_difference_in_changes_between_members_as_percent_of_their_mean_size": 45.5}}}, {"quantity": "the adiabatic electron affinity, in eV", "methods_and_checks": ["Single points in PySCF, in a triple-zeta basis with diffuse functions (quadruple zeta for CCSD(T)), on ωB97X-D3(BJ) structures, with a shared spin–orbit shift and, unless the value is vertical, zero-point energy. A member may never have been made. Each ion has the lowest form that any start reached. Other isomers weren't searched for, and may lie lower. The check that follows covers only the members that are marked as within it. On 36 measured adiabatic electron affinities of transition metals' compounds (mostly oxides and carbonyls, with only two halides), ωB97M-V is off by a mean of 0.20 eV (9.8%), which passes the limit of 12% that was set beforehand, as do its trends."], "members": [{"member": "TiCp2Me", "ωB97M-V": 0.37, "PBE0-D3(BJ)": 0.36, "r²SCAN-D4": 0.39, "B2GP-PLYP-D3(BJ)": 0.2}, {"member": "TiCpMe2", "ωB97M-V": 0.63, "PBE0-D3(BJ)": 0.59, "r²SCAN-D4": 0.59, "B2GP-PLYP-D3(BJ)": 0.49, "CCSD(T)": 0.54}, {"member": "TiMe3", "note": "The singlet of TiMe3⁻ lies too close to its triplet to be sure of its spin.", "ωB97M-V": 0.52, "PBE0-D3(BJ)": 0.47, "r²SCAN-D4": 0.38, "B2GP-PLYP-D3(BJ)": 0.45, "CCSD(T)": 0.48}], "agreement": {"margin": 0.05, "all methods": {"on_each_member's_sign": {"agree": 3, "disagree": 0}, "on_each_pair's_order": {"agree": 1, "disagree": 0, "too_close_to_tell": 2}}, "PBE0-D3(BJ) against ωB97M-V": {"on_each_member's_sign": {"agree": 3, "disagree": 0}, "on_each_pair's_order": {"agree": 3, "disagree": 0}, "mean_difference": -0.0333, "mean_absolute_difference_as_percent_of_the_mean_size": 6.6, "mean_absolute_difference_in_changes_between_members_as_percent_of_their_mean_size": 15.4}, "r²SCAN-D4 against ωB97M-V": {"on_each_member's_sign": {"agree": 3, "disagree": 0}, "on_each_pair's_order": {"agree": 2, "disagree": 0, "too_close_to_tell": 1}, "mean_difference": -0.0533, "mean_absolute_difference_as_percent_of_the_mean_size": 13.2, "mean_absolute_difference_in_changes_between_members_as_percent_of_their_mean_size": 61.5}, "B2GP-PLYP-D3(BJ) against ωB97M-V": {"on_each_member's_sign": {"agree": 3, "disagree": 0}, "on_each_pair's_order": {"agree": 2, "disagree": 0, "too_close_to_tell": 1}, "mean_difference": -0.127, "mean_absolute_difference_as_percent_of_the_mean_size": 25.0, "mean_absolute_difference_in_changes_between_members_as_percent_of_their_mean_size": 38.5}, "CCSD(T) against ωB97M-V": {"on_each_member's_sign": {"agree": 2, "disagree": 0}, "on_each_pair's_order": {"agree": 1, "disagree": 0}, "mean_difference": -0.065, "mean_absolute_difference_as_percent_of_the_mean_size": 11.3, "mean_absolute_difference_in_changes_between_members_as_percent_of_their_mean_size": 45.5}}}, {"quantity": "the peak of the total cross section for ionisation by electrons, in Å²", "methods_and_checks": ["The binary-encounter-Bethe (BEB) model, on PySCF's Hartree–Fock orbitals with its threshold moved to DFT's ionisation energy, or on G₀W₀'s levels from ωB97X-D3(BJ). Both have core potentials beyond Ne. On 1 measured peak cross section of a transition metal's compound, BEB on Hartree–Fock's levels is off by 0.30 Å² (2.0%), but that is too few to judge."], "members": [{"member": "TiCp2Me", "BEB on Hartree–Fock's levels": 28.4, "BEB on G₀W₀'s levels": 32.3}, {"member": "TiCpMe2", "BEB on Hartree–Fock's levels": 20.7, "BEB on G₀W₀'s levels": 23.3}, {"member": "TiMe3", "BEB on Hartree–Fock's levels": 13.4, "BEB on G₀W₀'s levels": 14.9}], "agreement": {"BEB on G₀W₀'s levels against BEB on Hartree–Fock's levels": {"on_each_member's_sign": {"agree": 3, "disagree": 0}, "on_each_pair's_order": {"agree": 3, "disagree": 0}, "mean_difference": 2.67, "mean_absolute_difference_as_percent_of_the_mean_size": 12.8, "mean_absolute_difference_in_changes_between_members_as_percent_of_their_mean_size": 16.0}}}, {"quantity": "the mean static electronic polarisability, in Å³", "methods_and_checks": ["ωB97M-V without its VV10 term, in PySCF, with all electrons in x2c-TZVPPall and diffuse functions. The polarisability is the electronic part alone, from the dipole in small static fields. The check that follows covers only the members that are marked as within it. On 16 measured polarisabilities (of hydrides, halides, three metallocenes and OsO4), ωB97M-V is off by a mean of 0.31 Å³ (3.6%), which passes the limit of 6% that was set beforehand, as do its trends."], "members": [{"member": "TiCp2Me", "ωB97M-V": 21.9}, {"member": "TiCpMe2", "ωB97M-V": 17.1}, {"member": "TiMe3", "ωB97M-V": 12.6}]}]}